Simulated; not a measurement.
{"material": "P6/mmm YSi₂(10-10) on Fd-3m HfW₂(100)", "family": "joints between two conductors", "design": {"substrate": "HfW2", "film": "YSi2 P6/mmm", "fit": 1}, "method": "One abrupt interface between two stoichiometric slabs in vacuum, at 0 K, with the film strained to the substrate. Indices are on the axes of each space group's standard setting. Each crystal was relaxed beforehand in r²SCAN+rVV10 in VASP. The learned potential PET-MAD ranked its faces and endings, and with D3 chose the arrangement, and but for magnetic metals and some other magnets set the film's thinning and inner displacements and each slab's far face, which DFT holds as they are. r²SCAN+rVV10 in our DFT code (PAW, 480 eV, dipole correction) relaxed up to 6 Å on each side of the interface, and the same atoms of each slab alone, for up to three pairs of endings. The values are those of the pair with the highest work of separation less the cost of its two cuts, which is the potential's less what the bare slabs gain in DFT.", "check_against_measurements": {"summary": "The works were compared with published values for 30 pairs. The 6 pairs of solid elements, whose values rest on estimated surface energies, were 0.27 J/m² off (root mean square), but the 24 of a metal on a carbide, nitride or boride, mostly measured as liquid drops and then raised by 28% (the median by which the solid metals' calculated surface energies exceed their liquids' measured surface tensions), were 1.3 J/m² too high on average, and their differences hardly beat predicting none (1.15 against 1.26 J/m²). The work functions of 41 faces, nearly all of elements, were 0.31 eV off, and 0.11 eV too low on average. Works between other compounds, and the distance, are unchecked. About a fifth of the library was added after this comparison: most of its magnets, ordered alloys and semimetals, every crystal of over 24 atoms, and those with Pr, Nd or a noble gas.", "properties": {"work of separation": {"bar": "missed, with an error in a change of 1.18 J/m², against a bar of 0.45 and 1.44 for predicting no change", "least_change_taken_as_resolved": "1.45 J/m²"}, "contact potential": {"bar": "missed, with an error in a change of 0.41 eV, against a bar of 0.30 and 0.82 for predicting no change", "least_change_taken_as_resolved": "0.45 eV"}}}, "warnings": ["Nothing tests how far the two crystals would react in time, or whether this interface could be grown. Other faces, endings or oxygen contents can give very different values."], "caution": "Some of these results are doubtful; see the notes after them.", "substrate": {"formula": "HfW2", "space_group": "Fd-3m", "lattice_lengths_A": [7.558, 7.558, 7.558], "face": "(100)", "cells_in_the_ending": 1, "outer_planes_before_relaxing": "W₂, Hf at 0.9 Å, W₂ at 1.9 Å, Hf at 2.8 Å", "on_the_relaxed_bare_face": "each element's outermost atom lies at a depth of 0.0 Å for W and 0.8 Å for Hf", "bare_work_function_eV": 4.16}, "film": {"formula": "YSi2", "space_group": "P6/mmm", "lattice_lengths_A": [4.067, 4.067, 3.975], "face": "(10-10)", "cells_in_the_ending": 1, "outer_planes_before_relaxing": "Si, Y at 1.2 Å, Si at 2.3 Å", "on_the_relaxed_bare_face": "each element's outermost atom lies at a depth of 0.0 Å for Si and 1.1 Å for Y", "note": "The lattice lengths are the unstrained crystal's, and the bare levels the strained film's.", "bare_work_function_eV": 4.54}, "fit": "9 cells of YSi₂(10-10) on 5 of HfW₂(100), with [1-210] along [01-3], in 142.8 Å² and 213 atoms; the film is strained by +0.2% and −2.1% in the plane and +1.8% along its normal", "values": {"work_of_separation_J_per_m2": 4.51, "shortest_distance_across_A": 2.4, "contact_potential_eV": 0.38}, "standard_errors": {}, "definitions": {"work_of_separation_J_per_m2": "The energy to part the interface into two relaxed slabs, with the film still strained.", "shortest_distance_across_A": "The shortest distance between an atom of the substrate and one of the film.", "contact_potential_eV": "The film's work function less the substrate's, on the bare faces that join."}, "search": ["the learned potential PET-MAD, with D3's dispersion, relaxed 32 placings of 2 pairs of endings, and has a work of separation of 4.43 J/m² for this one", "HfW₂ ends, before relaxing and in one cell of its face, in W₂, Hf at 0.9 Å, W₂ at 1.9 Å, Hf at 2.8 Å", "YSi₂ ends, before relaxing and in one cell of its face, in Si, Y at 1.2 Å, Si at 2.3 Å"], "other_endings": ["in the same DFT with HfW₂ ending in Hf, W₂ at 0.9 Å, Hf at 1.9 Å, W₂ at 2.8 Å, which ranks 0.31 J/m² behind: contact potential +0.63 eV and work of separation 4.19 J/m², with a bare work function of 3.91 eV for HfW₂ and Si–W nearest across (its joined cell's furthest atom, of Si, moved 2.98 Å; less sure, for a rearranged joined cell)"], "bonding": "shortest distance across 2.40 Å (Si–W, the film's atom first); contacts within 1.17 times their covalent radii and 0.7 Å of both atoms' shortest: Si–W 27.3 per nm² at 2.40–3.19 Å, Si–Hf 8.4 per nm² at 2.70–3.07 Å, Y–W 2.8 per nm² at 2.96–3.21 Å", "structure": {"cell_A": [[5.344, 10.689, 0.0], [-10.689, 5.344, 0.0], [0.0, 0.0, 40.32]], "symbols": "Hf W W Hf W W Hf W W Hf W W Hf W W Hf W W Hf W W Hf W W Hf W W Hf W W Hf W W Hf W W Hf W W Hf W W Hf W W Hf W W Hf W W Hf W W Hf W W Hf W W Hf W W Hf W W Hf W W Hf W W Hf W W Hf W W Hf W W Hf W W Hf W W Hf W W Hf W W Hf W W Hf W W Hf W W Hf W W Si Y Si Si Y Si Si Y Si Si Y Si Si Y Si Si Y Si Si Y Si Si Y Si Si Y Si Si Y Si Si Y Si Si Y Si Si Y Si Si Y Si Si Y Si Si Y Si Si Y Si Si Y Si Si Y Si Si Y Si Si Y Si Si Y Si Si Y Si Si Y Si Si Y Si Si Y Si Si Y Si Si Y Si Si Y Si Si Y Si Si Y Si Si Y Si Si Y Si Si Y Si Si Y Si Si Y Si", "substrate_atoms": 105, "positions_from_the_learned_potential_A": [[-5.33, 8.02, 6.95], [-2.67, 6.67, 7.67], [-2.66, 9.37, 7.67], [-5.34, 5.34, 8.6], [-4.0, 8.02, 9.53], [-1.33, 8.02, 9.53], [-2.67, 5.34, 10.46], [-5.34, 9.36, 11.42], [-5.34, 6.68, 11.42], [-2.67, 8.02, 12.37], [-1.34, 5.34, 13.31], [-4.01, 5.34, 13.31], [-5.32, 8.02, 14.27], [-2.69, 6.66, 15.26], [-2.66, 9.34, 15.25], [-5.34, 5.36, 16.2], [-3.99, 8.05, 17.21], [-1.29, 8.0, 17.08], [-2.71, 5.28, 18.18], [-5.53, 9.61, 18.91], [-5.39, 6.77, 19.11], [-5.33, 13.36, 6.95], [-2.67, 12.01, 7.67], [-8.01, 4.02, 7.67], [-5.34, 10.69, 8.6], [-4.0, 13.36, 9.53], [-1.33, 13.36, 9.53], [-2.67, 10.69, 10.46], [-5.34, 14.7, 11.42], [-5.34, 12.02, 11.42], [-2.67, 13.36, 12.37], [-1.34, 10.69, 13.31], [-4.01, 10.69, 13.31], [-5.34, 13.36, 14.23], [-2.65, 11.99, 15.2], [-2.65, 14.68, 15.14], [-5.34, 10.71, 16.16], [-4.03, 13.33, 16.98], [-1.32, 13.38, 17.09], [-2.69, 10.71, 18.13], [-5.24, 14.73, 18.86], [-5.37, 12.13, 19.2], [0.01, 2.67, 6.95], [-8.01, 6.67, 7.67], [-8.01, 9.37, 7.67], [-10.68, 5.34, 8.6], [-9.35, 8.02, 9.53], [-6.68, 8.02, 9.53], [-8.01, 5.34, 10.46], [0.0, 4.01, 11.42], [0.0, 1.33, 11.42], [-8.02, 8.02, 12.37], [-6.68, 5.34, 13.31], [-9.35, 5.34, 13.31], [-0.02, 2.68, 14.24], [-8.0, 6.71, 15.15], [-8.01, 9.39, 15.18], [5.33, 10.69, 16.11], [1.3, 2.69, 16.97], [-6.67, 8.08, 17.05], [-8.06, 5.43, 17.77], [0.01, 3.85, 19.02], [0.21, 1.21, 19.14], [0.01, 8.02, 6.95], [2.68, 6.67, 7.67], [2.68, 9.37, 7.67], [0.01, 5.34, 8.6], [1.34, 8.02, 9.53], [-6.68, 13.36, 9.53], [-8.01, 10.69, 10.46], [0.0, 9.36, 11.42], [0.0, 6.68, 11.42], [2.67, 8.02, 12.37], [-6.68, 10.69, 13.31], [1.34, 5.34, 13.31], [-0.01, 8.01, 14.27], [2.67, 6.69, 15.21], [2.68, 9.37, 15.2], [-0.03, 5.33, 16.18], [1.38, 7.99, 17.1], [-6.65, 13.35, 17.04], [2.65, 5.39, 18.07], [0.25, 9.32, 19.03], [-0.03, 6.57, 19.0], [-5.33, 2.67, 6.95], [2.68, 12.01, 7.67], [-2.66, 4.02, 7.67], [0.01, 10.69, 8.6], [-4.0, 2.67, 9.53], [-1.33, 2.67, 9.53], [2.67, 10.69, 10.46], [-5.34, 4.01, 11.42], [0.0, 12.02, 11.42], [-2.67, 2.67, 12.37], [4.01, 10.69, 13.31], [1.34, 10.69, 13.31], [-5.33, 2.67, 14.28], [2.66, 12.03, 15.24], [-2.72, 4.01, 15.27], [0.03, 10.68, 16.21], [-4.02, 2.68, 17.25], [-1.32, 2.62, 17.08], [2.76, 10.67, 18.1], [-5.98, 4.28, 19.13], [-0.11, 12.02, 19.08], [1.54, 6.76, 33.37], [-1.13, 5.87, 32.27], [-0.25, 3.2, 31.09], [0.65, 4.98, 29.85], [-2.02, 4.09, 28.64], [0.65, 4.98, 27.53], [1.54, 6.76, 26.31], [-1.14, 5.88, 25.27], [-0.44, 2.83, 23.9], [0.62, 4.89, 23.14], [-1.92, 4.26, 21.79], [0.83, 5.18, 20.87], [3.32, 10.32, 33.37], [0.65, 9.43, 32.27], [1.54, 6.76, 31.09], [2.43, 8.54, 29.85], [-0.24, 7.65, 28.64], [2.43, 8.54, 27.53], [3.32, 10.33, 26.31], [0.68, 9.44, 25.22], [1.57, 6.82, 24.02], [2.47, 8.61, 22.84], [-0.23, 7.73, 21.89], [2.85, 8.13, 19.38], [-0.24, 3.19, 33.37], [-2.91, 2.31, 32.27], [3.32, 10.33, 31.09], [-1.13, 1.41, 29.85], [1.54, 11.22, 28.64], [-1.13, 1.42, 27.53], [-0.24, 3.2, 26.31], [-2.94, 2.31, 25.29], [3.39, 10.58, 23.92], [-1.16, 1.49, 21.27], [1.48, 11.13, 21.69], [-2.3, 2.56, 19.39], [-5.59, 10.32, 33.37], [-8.26, 9.43, 32.27], [-7.37, 6.76, 31.09], [-6.47, 8.54, 29.85], [-9.15, 7.65, 28.64], [-6.48, 8.54, 27.53], [-5.59, 10.33, 26.31], [-8.24, 9.45, 25.28], [-6.51, 8.53, 23.14], [-6.51, 8.36, 20.83], [-9.14, 7.71, 21.91], [-8.18, 7.96, 19.17], [-3.81, 13.88, 33.37], [-6.48, 13.0, 32.27], [-5.59, 10.33, 31.09], [-4.69, 12.1, 29.85], [-7.37, 11.22, 28.64], [-4.7, 12.11, 27.53], [-3.8, 13.89, 26.31], [-6.48, 13.03, 25.21], [-5.4, 10.6, 23.83], [-4.6, 12.13, 21.74], [-7.29, 11.27, 21.71], [-2.84, 13.4, 19.19], [-7.37, 6.76, 33.37], [-10.04, 5.87, 32.27], [-3.81, 13.89, 31.09], [-8.26, 4.98, 29.85], [-5.59, 14.78, 28.64], [-8.26, 4.98, 27.53], [-7.37, 6.76, 26.31], [-10.03, 5.81, 25.24], [-3.93, 13.61, 23.8], [-8.34, 4.98, 22.89], [-5.67, 14.82, 21.8], [-8.41, 4.93, 20.38], [-2.03, 8.54, 33.37], [-4.7, 7.65, 32.27], [-3.81, 4.98, 31.09], [-2.91, 6.76, 29.85], [-5.59, 5.87, 28.64], [-2.91, 6.76, 27.53], [-2.02, 8.54, 26.31], [-4.68, 7.69, 25.25], [-3.8, 5.05, 24.03], [-3.23, 6.58, 20.62], [-5.69, 5.76, 21.99], [-2.13, 8.26, 19.4], [-0.24, 12.1, 33.37], [-2.91, 11.21, 32.27], [-2.03, 8.54, 31.09], [-1.13, 10.32, 29.85], [-3.81, 9.43, 28.64], [-1.13, 10.33, 27.53], [-0.24, 12.11, 26.31], [-2.9, 11.23, 25.27], [-2.84, 6.94, 22.98], [-1.32, 10.13, 23.07], [-3.86, 9.36, 21.64], [-1.25, 10.4, 20.68], [-3.81, 4.97, 33.37], [-6.48, 4.09, 32.27], [-0.25, 12.11, 31.09], [-4.69, 3.2, 29.85], [-2.02, 13.0, 28.64], [-4.7, 3.2, 27.53], [-3.8, 4.98, 26.31], [-6.51, 4.06, 25.2], [-0.23, 12.02, 24.01], [-4.54, 3.13, 22.92], [-1.86, 13.02, 21.84], [-4.42, 3.16, 20.57]], "relaxed_positions_A": [[-5.33, 8.02, 6.95], [-2.67, 6.67, 7.67], [-2.66, 9.37, 7.67], [-5.34, 5.34, 8.6], [-4.0, 8.02, 9.53], [-1.33, 8.02, 9.53], [-2.67, 5.34, 10.46], [-5.34, 9.36, 11.42], [-5.34, 6.68, 11.42], [-2.67, 8.02, 12.37], [-1.34, 5.34, 13.31], [-4.01, 5.34, 13.31], [-5.32, 8.03, 14.27], [-2.69, 6.68, 15.24], [-2.66, 9.35, 15.24], [-5.35, 5.36, 16.18], [-3.99, 8.05, 17.18], [-1.29, 8.01, 17.08], [-2.72, 5.3, 18.1], [-5.47, 9.6, 18.91], [-5.33, 6.76, 19.09], [-5.33, 13.36, 6.95], [-2.67, 12.01, 7.67], [-8.01, 4.02, 7.67], [-5.34, 10.69, 8.6], [-4.0, 13.36, 9.53], [-1.33, 13.36, 9.53], [-2.67, 10.69, 10.46], [-5.34, 14.7, 11.42], [-5.34, 12.02, 11.42], [-2.67, 13.36, 12.37], [-1.34, 10.69, 13.31], [-4.01, 10.69, 13.31], [-5.35, 13.35, 14.23], [-2.66, 12.0, 15.2], [-2.67, 14.69, 15.15], [-5.34, 10.7, 16.16], [-4.04, 13.34, 16.99], [-1.33, 13.38, 17.07], [-2.67, 10.75, 18.11], [-5.26, 14.73, 18.85], [-5.4, 12.1, 19.23], [0.01, 2.67, 6.95], [-8.01, 6.67, 7.67], [-8.01, 9.37, 7.67], [-10.68, 5.34, 8.6], [-9.35, 8.02, 9.53], [-6.68, 8.02, 9.53], [-8.01, 5.34, 10.46], [0.0, 4.01, 11.42], [0.0, 1.33, 11.42], [-8.02, 8.02, 12.37], [-6.68, 5.34, 13.31], [-9.35, 5.34, 13.31], [-0.02, 2.68, 14.24], [-8.0, 6.71, 15.16], [-8.02, 9.38, 15.18], [5.33, 10.69, 16.1], [1.29, 2.7, 16.98], [-6.66, 8.09, 17.06], [-8.07, 5.42, 17.77], [-0.05, 3.85, 19.02], [0.16, 1.19, 19.09], [0.01, 8.02, 6.95], [2.68, 6.67, 7.67], [2.68, 9.37, 7.67], [0.01, 5.34, 8.6], [1.34, 8.02, 9.53], [-6.68, 13.36, 9.53], [-8.01, 10.69, 10.46], [0.0, 9.36, 11.42], [0.0, 6.68, 11.42], [2.67, 8.02, 12.37], [-6.68, 10.69, 13.31], [1.34, 5.34, 13.31], [-0.01, 8.01, 14.27], [2.67, 6.68, 15.21], [2.67, 9.36, 15.2], [-0.04, 5.33, 16.18], [1.36, 7.99, 17.09], [-6.65, 13.34, 17.03], [2.64, 5.39, 18.06], [0.28, 9.38, 19.01], [-0.06, 6.52, 18.96], [-5.33, 2.67, 6.95], [2.68, 12.01, 7.67], [-2.66, 4.02, 7.67], [0.01, 10.69, 8.6], [-4.0, 2.67, 9.53], [-1.33, 2.67, 9.53], [2.67, 10.69, 10.46], [-5.34, 4.01, 11.42], [0.0, 12.02, 11.42], [-2.67, 2.67, 12.37], [4.01, 10.69, 13.31], [1.34, 10.69, 13.31], [-5.33, 2.68, 14.28], [2.66, 12.02, 15.22], [-2.71, 4.02, 15.24], [0.03, 10.69, 16.2], [-4.06, 2.7, 17.16], [-1.33, 2.62, 17.06], [2.75, 10.69, 18.05], [-5.91, 4.28, 19.09], [-0.06, 12.03, 19.05], [1.57, 6.74, 33.4], [-1.1, 5.86, 32.3], [-0.22, 3.19, 31.12], [0.68, 4.96, 29.88], [-1.99, 4.08, 28.67], [0.68, 4.97, 27.56], [1.57, 6.75, 26.34], [-1.11, 5.84, 25.31], [-0.34, 2.94, 23.96], [0.66, 4.94, 23.09], [-1.91, 4.26, 21.82], [0.89, 5.19, 20.81], [3.35, 10.31, 33.4], [0.68, 9.42, 32.3], [1.57, 6.75, 31.12], [2.46, 8.53, 29.88], [-0.21, 7.64, 28.67], [2.46, 8.53, 27.56], [3.35, 10.31, 26.34], [0.72, 9.44, 25.28], [1.55, 6.84, 24.06], [2.48, 8.58, 22.8], [-0.21, 7.74, 21.88], [2.86, 8.16, 19.35], [-0.22, 3.18, 33.4], [-2.89, 2.29, 32.3], [3.35, 10.31, 31.12], [-1.1, 1.4, 29.88], [1.57, 11.2, 28.67], [-1.1, 1.4, 27.56], [-0.21, 3.19, 26.34], [-2.92, 2.3, 25.31], [3.39, 10.48, 23.96], [-1.1, 1.58, 21.23], [1.54, 11.14, 21.69], [-2.41, 2.56, 19.37], [-5.56, 10.31, 33.4], [-8.23, 9.42, 32.3], [-7.34, 6.75, 31.12], [-6.44, 8.53, 29.88], [-9.12, 7.64, 28.67], [-6.45, 8.53, 27.56], [-5.56, 10.31, 26.34], [-8.23, 9.47, 25.29], [-6.46, 8.53, 23.14], [-6.47, 8.33, 20.81], [-9.1, 7.72, 21.92], [-8.2, 7.97, 19.19], [-3.78, 13.87, 33.4], [-6.45, 12.98, 32.3], [-5.56, 10.31, 31.12], [-4.66, 12.09, 29.88], [-7.34, 11.2, 28.67], [-4.67, 12.09, 27.56], [-3.77, 13.88, 26.34], [-6.46, 13.02, 25.23], [-5.36, 10.59, 23.87], [-4.6, 12.11, 21.7], [-7.29, 11.2, 21.81], [-2.83, 13.45, 19.18], [-7.34, 6.74, 33.4], [-10.01, 5.86, 32.3], [-3.78, 13.88, 31.12], [-8.23, 4.96, 29.88], [-5.56, 14.77, 28.67], [-8.23, 4.97, 27.56], [-7.34, 6.75, 26.34], [-10.03, 5.8, 25.27], [-3.95, 13.55, 23.77], [-8.33, 4.95, 22.9], [-5.67, 14.82, 21.79], [-8.4, 4.91, 20.4], [-2.0, 8.52, 33.4], [-4.67, 7.64, 32.3], [-3.78, 4.97, 31.12], [-2.88, 6.75, 29.88], [-5.56, 5.86, 28.67], [-2.89, 6.75, 27.56], [-1.99, 8.53, 26.34], [-4.65, 7.67, 25.29], [-3.79, 5.04, 24.06], [-3.17, 6.59, 20.57], [-5.66, 5.77, 22.02], [-2.12, 8.34, 19.42], [-0.22, 12.09, 33.4], [-2.89, 11.2, 32.3], [-2.0, 8.53, 31.12], [-1.1, 10.31, 29.88], [-3.78, 9.42, 28.67], [-1.1, 10.31, 27.56], [-0.21, 12.09, 26.34], [-2.88, 11.23, 25.32], [-2.83, 6.9, 22.98], [-1.28, 10.14, 23.08], [-3.82, 9.36, 21.71], [-1.24, 10.41, 20.65], [-3.78, 4.96, 33.4], [-6.45, 4.08, 32.3], [-0.22, 12.09, 31.12], [-4.66, 3.18, 29.88], [-1.99, 12.98, 28.67], [-4.67, 3.19, 27.56], [-3.77, 4.97, 26.34], [-6.46, 4.03, 25.24], [-0.21, 12.0, 24.04], [-4.53, 3.09, 22.94], [-1.84, 12.99, 21.84], [-4.44, 3.17, 20.61]], "largest_force_eV_per_A": 0.075}, "notes_on_the_results": {"warnings": ["The joined cell has rearranged, moving an atom of Si in YSi₂ by 2.6 Å, and another search could end elsewhere.", "The crystals have begun to react or mix, and the values include that. These atoms have lost at least half of their shortest bonds to their own crystal, and are bonded to the other: 2 Si of YSi₂ (from Si to W)."]}, "run_times": ["structure search with the learned potential PET-MAD and D3 (213 atoms): 440 s on 16 vCPUs (Intel Xeon).", "r²SCAN+rVV10 relaxation of a slab in our DFT code, 5 runs (105 to 213 atoms): 144 to 1,718 s each on 16 vCPUs (Intel Xeon).", "r²SCAN+rVV10 single point of a slab in our DFT code, 2 runs (213 atoms): 526 to 580 s each on 60 vCPUs (Intel Xeon).", "r²SCAN+rVV10 single point of a slab in our DFT code, 3 runs (105 to 108 atoms): 213 to 572 s each on 16 vCPUs (Intel Xeon)."]}